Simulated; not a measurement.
{"formula": "Fe2N", "space_group": "P-31m", "property": "electric field gradients and quadrupole couplings", "method": {"name": "r²SCAN", "program": "dft", "known_error": "In our tests on 74 crystals, none a known magnet or with a U, 83 quadrupole couplings lay typically 10% from the measured ones, but small ones can be far off, and in four salts with nearly degenerate d orbitals Fe's Mössbauer splittings were mostly 1.6 to 3 times too large."}, "notes": ["The gradients are for atoms at rest. Vzz is the tensor's principal value of largest size. A coupling is the size of eQVzz/h, for the isotope's tabulated quadrupole moment Q (Stone, IAEA, INDC(NDS)-0833, 2021). A site's number counts its element's sites in the structure's order.", "The remaining notes are on the crystal's structure and ground state.", "r²SCAN can give a metal moments that are too large, or that the real one lacks, and can choose the wrong order."], "caution": "Some of these results are doubtful; see the notes after them.", "structure": {"cell": {"a": 4.902, "c": 4.362}, "sites": [["Fe", "6k", 0.3426, 0, 0.2384], ["N", "1a", 0, 0, 0], ["N", "2d", "1/3", "2/3", 0.5]], "relaxed_in": "r²SCAN", "starting_structure": "a calculated one from the Materials Project"}, "values": {"sites": {"Fe": {"Vzz_1e21_V_per_m2": 3.69, "asymmetry": 0.26}, "N1": {"Vzz_1e21_V_per_m2": -0.59, "asymmetry": 0.23, "Vzz_axis": "at 73° to its shortest bond (to Fe)", "isotope": "14N", "quadrupole_coupling_size_MHz": 0.293, "highest_NQR_line_MHz": 0.236}, "N2": {"Vzz_1e21_V_per_m2": 0.63, "asymmetry": 0.06, "Vzz_axis": "at 61° to its shortest bond (to Fe)", "isotope": "14N", "quadrupole_coupling_size_MHz": 0.314, "highest_NQR_line_MHz": 0.24}}}, "ground_state": {"method": "r²SCAN", "program": "dft", "energy_above_hull_meV_per_atom": 108, "magnetic_order": "ferrimagnetic", "kind_of_order_is_decided_in_this_method": false}, "notes_on_the_results": {"notes": ["By Löwdin's projections, N1's p orbital along the axis of Vzz holds 1.50 electrons, and the two across it 1.46 each on average; N2's p orbital along the axis of Vzz holds 1.47 electrons, and the two across it 1.48 each on average. These counts move charge from anions to cations, so they compare only between sites with like neighbours, and to about 0.03 electron. In our tests an imbalance of under 0.2 electron followed the gradient poorly.", "At Fe, a coarser mesh of k-points may change the gradient by up to a quarter, or by 0.04 × 10²¹ V/m² where it is small.", "The gradients are those of the magnetic state, whose order, uneven filling of the orbitals or slight distortion can give a site a gradient or an asymmetry that the structure's symmetry forbids. Where it makes a site's atoms differ, the largest is given. Vzz runs from +3.10 to +3.69 at Fe. An NQR line leaves out the hyperfine field of that order, which would split it.", "The remaining notes are on the crystal's structure and ground state.", "The magnetic order is undecided, since the lowest states are too close to rank with confidence.", "In its magnetic order, a distortion strains the crystal by up to 2.9% and shifts atoms by up to 0.07 Å, which is averaged out in the structure that is given."]}, "run_times": {"this_property": ["r²SCAN single point with electric field gradients, 2 runs (9 atoms, spin-polarised): 72 s (2,048 k-points) and 2.4 min (4,320 k-points) on 16 vCPUs (AMD EPYC).", "r²SCAN single point (9 atoms, 1,200 k-points, spin-polarised): 54 s on 16 vCPUs (AMD EPYC).", "Together these used 72 vCPU-minutes."]}}